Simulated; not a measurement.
{"formula": "Mg6Ni16As7", "space_group": "Fm-3m", "property": "phonon spectrum", "method": {"name": "harmonic phonons by finite displacements in r²SCAN", "program": "The DFT code for the forces and phonopy 4.13 for the interpolation, with our own scripts for the force constants and sums", "known_error": "In our tests on crystals that r²SCAN makes metals without moments, the entropy at 298 K was typically 2% from the measured one and at worst 13% too low (13 crystals), the highest optical frequency at Γ, without any longitudinal shift, typically 4% and at worst 14% (14), and the zone's boundary wasn't tested."}, "notes": ["The force constants are from frozen waves at 3 distinct wavevectors, on a superlattice that is at least 16 Å across.", "The electrons are smeared by 0.15 eV, which weakens any anomaly that comes from the Fermi surface.", "The sums over the modes are given whether or not the crystal survives to each temperature, and leave out anharmonicity, thermal expansion and the electrons' part.", "The k-points can move a metal's low modes far: in our tests a denser mesh raised one by half in one metal, and made a large imaginary one real in another.", "An instability that the Fermi surface causes between the calculated wavevectors could be missed, as could a weak one to a uniform strain.", "The Debye temperature is that of a Debye spectrum with the same mean frequency, and can lie far from the usual one, which rests on the sound waves.", "The dispersion's lines are in the reciprocal axes of the conventional cell, and run from Γ up to the wave that doubles the primitive cell. A point with * is interpolated, which is least sure for the lowest branches, and can make a real mode imaginary."], "structure": {"cell": {"a": 11.432}, "sites": [["Mg", "24e", 0.2999, 0, 0], ["Ni", "32f", 0.1183, 0.1183, 0.1183], ["Ni", "32f", 0.332, 0.332, 0.332], ["As", "4a", 0, 0, 0], ["As", "24d", 0, 0.25, 0.25]], "relaxed_in": "r²SCAN", "starting_structure": "a calculated one from the Materials Project"}, "values": {"has_imaginary_modes": false, "highest_frequency_cm-1": 307, "optical_frequencies_at_gamma_cm-1": [89, 89, 89, 103, 103, 103, 106, 106, 115, 115, 119, 119, 119, 121, 121, 121, 122, 122, 122, 125, 125, 133, 133, 133, 150, 150, 150, 153, 153, 153, 159, 159, 159, 161, 161, 161, 162, 167, 167, 167, 178, 178, 180, 180, 180, 192, 192, 192, 192, 199, 204, 204, 204, 216, 221, 221, 221, 236, 236, 236, 237, 237, 237, 242, 242, 242, 263, 263, 263, 266, 266, 266, 267, 273, 273, 273, 276, 276, 276, 306, 306, 306, 306, 306], "frequencies_at_zone_boundary_cm-1": {"L": [65, 65, 69, 69, 92, 102, 102, 102, 102, 106, 106, 109, 111, 111, 112, 112, 116, 118, 118, 124, 132, 132, 133, 133, 136, 143, 143, 144, 144, 145, 146, 150, 150, 150, 154, 154, 156, 160, 160, 162, 162, 162, 170, 173, 178, 178, 183, 183, 186, 192, 192, 193, 197, 204, 208, 214, 214, 216, 219, 223, 223, 224, 224, 236, 236, 237, 239, 239, 247, 258, 258, 259, 269, 269, 272, 273, 273, 273, 274, 277, 277, 292, 294, 305, 305, 306, 306], "X": [68, 68, 82, 82, 83, 87, 96, 100, 103, 103, 107, 107, 115, 115, 116, 120, 124, 124, 126, 129, 129, 130, 130, 133, 136, 137, 137, 140, 140, 142, 150, 150, 150, 150, 152, 155, 158, 158, 158, 164, 164, 166, 166, 178, 178, 180, 188, 188, 188, 194, 194, 197, 197, 203, 206, 206, 209, 209, 215, 215, 216, 219, 224, 224, 232, 244, 244, 251, 254, 255, 255, 260, 262, 266, 267, 267, 273, 281, 281, 282, 282, 289, 300, 300, 304, 304, 306]}, "dispersion_cm-1": {"(ζ, 0, 0)": {"ζ = 0": [0, 0, 0, 89, 89, 89, 103, 103, 103, 106, 106, 115, 115, 119, 119, 119, 121, 121, 121, 122, 122, 122, 125, 125, 133, 133, 133, 151, 151, 151, 153, 153, 153, 159, 159, 159, 161, 161, 161, 162, 167, 167, 167, 178, 178, 180, 180, 180, 192, 192, 192, 192, 199, 204, 204, 204, 216, 221, 221, 221, 236, 236, 236, 237, 237, 237, 242, 242, 242, 263, 263, 263, 266, 266, 266, 267, 273, 273, 273, 276, 276, 276, 306, 306, 306, 306, 306], "ζ = 1/2*": [40, 40, 80, 86, 92, 92, 98, 101, 102, 102, 104, 111, 112, 115, 115, 119, 119, 121, 121, 121, 123, 123, 128, 131, 131, 131, 141, 145, 145, 150, 152, 152, 152, 153, 153, 155, 157, 163, 163, 163, 167, 167, 175, 175, 179, 179, 182, 182, 190, 190, 192, 197, 198, 200, 212, 212, 216, 218, 219, 221, 221, 222, 225, 225, 238, 242, 243, 243, 248, 257, 257, 260, 265, 270, 270, 271, 273, 276, 276, 279, 279, 279, 304, 304, 305, 305, 306], "ζ = 1": [68, 68, 82, 82, 83, 87, 96, 100, 103, 103, 107, 107, 115, 115, 116, 120, 124, 124, 126, 129, 129, 130, 130, 133, 136, 137, 137, 140, 140, 142, 150, 150, 150, 150, 152, 155, 158, 158, 158, 164, 164, 166, 166, 178, 178, 180, 188, 188, 188, 194, 194, 197, 197, 203, 206, 206, 209, 209, 215, 215, 216, 219, 224, 224, 232, 244, 244, 251, 254, 255, 255, 260, 262, 266, 267, 267, 273, 281, 281, 282, 282, 289, 300, 300, 304, 304, 306]}, "(ζ, ζ, 0)": {"ζ = 0": [0, 0, 0, 89, 89, 89, 103, 103, 103, 106, 106, 115, 115, 119, 119, 119, 121, 121, 121, 122, 122, 122, 125, 125, 133, 133, 133, 151, 151, 151, 153, 153, 153, 159, 159, 159, 161, 161, 161, 162, 167, 167, 167, 178, 178, 180, 180, 180, 192, 192, 192, 192, 199, 204, 204, 204, 216, 221, 221, 221, 236, 236, 236, 237, 237, 237, 242, 242, 242, 263, 263, 263, 266, 266, 266, 267, 273, 273, 273, 276, 276, 276, 306, 306, 306, 306, 306], "ζ = 1/2*": [56, 58, 82, 87, 87, 93, 97, 101, 102, 102, 106, 108, 110, 112, 113, 117, 119, 119, 123, 126, 127, 130, 132, 135, 137, 137, 140, 142, 144, 146, 148, 149, 151, 152, 155, 155, 156, 156, 157, 163, 165, 166, 172, 179, 180, 181, 184, 185, 187, 188, 191, 197, 199, 201, 206, 210, 213, 216, 217, 219, 220, 223, 227, 233, 237, 238, 243, 244, 248, 258, 259, 261, 264, 267, 269, 271, 274, 275, 276, 278, 279, 288, 298, 303, 304, 306, 307], "ζ = 1": [68, 68, 82, 82, 83, 87, 96, 100, 103, 103, 107, 107, 115, 115, 116, 120, 124, 124, 126, 129, 129, 130, 130, 133, 136, 137, 137, 140, 140, 142, 150, 150, 150, 150, 152, 155, 158, 158, 158, 164, 164, 166, 166, 178, 178, 180, 188, 188, 188, 194, 194, 197, 197, 203, 206, 206, 209, 209, 215, 215, 216, 219, 224, 224, 232, 244, 244, 251, 254, 255, 255, 260, 262, 266, 267, 267, 273, 281, 281, 282, 282, 289, 300, 300, 304, 304, 306]}, "(ζ, ζ, ζ)": {"ζ = 0": [0, 0, 0, 89, 89, 89, 103, 103, 103, 106, 106, 115, 115, 119, 119, 119, 121, 121, 121, 122, 122, 122, 125, 125, 133, 133, 133, 151, 151, 151, 153, 153, 153, 159, 159, 159, 161, 161, 161, 162, 167, 167, 167, 178, 178, 180, 180, 180, 192, 192, 192, 192, 199, 204, 204, 204, 216, 221, 221, 221, 236, 236, 236, 237, 237, 237, 242, 242, 242, 263, 263, 263, 266, 266, 266, 267, 273, 273, 273, 276, 276, 276, 306, 306, 306, 306, 306], "ζ = 1/4*": [36, 36, 68, 88, 88, 90, 101, 101, 105, 109, 109, 111, 111, 113, 113, 115, 117, 118, 118, 123, 126, 126, 130, 130, 134, 135, 135, 145, 150, 150, 151, 152, 152, 153, 156, 156, 158, 159, 159, 165, 170, 170, 171, 177, 177, 179, 179, 181, 190, 191, 191, 195, 196, 201, 212, 212, 216, 220, 220, 220, 220, 231, 231, 236, 236, 237, 240, 240, 244, 259, 260, 260, 269, 269, 269, 273, 273, 273, 275, 276, 276, 281, 302, 305, 305, 306, 306], "ζ = 1/2": [65, 65, 69, 69, 92, 102, 102, 102, 102, 106, 106, 109, 111, 111, 112, 112, 116, 118, 118, 124, 132, 132, 133, 133, 136, 143, 143, 144, 144, 145, 146, 150, 150, 150, 154, 154, 156, 160, 160, 162, 162, 162, 170, 173, 178, 178, 183, 183, 186, 192, 192, 193, 197, 204, 208, 214, 214, 216, 219, 223, 223, 224, 224, 236, 236, 237, 239, 239, 247, 258, 258, 259, 269, 269, 272, 273, 273, 273, 274, 277, 277, 292, 294, 305, 305, 306, 306]}}, "density_of_states": {"bin_width_cm-1": 20, "percent_of_modes": [0, 0, 1, 2, 6, 11, 11, 14, 8, 9, 8, 6, 7, 10, 3, 5]}, "mean_frequency_cm-1": 183, "mean_frequency_by_element_cm-1": {"Mg": 221, "Ni": 169, "As": 182}, "debye_temperature_of_the_mean_frequency_K": 351, "widest_gap_cm-1": 0, "zero_point_energy_meV_per_atom": 34.1, "vibrational_free_energy_meV_per_atom": {"50 K": 34, "100 K": 31, "200 K": 15, "298 K": -12, "600 K": -138, "1000 K": -363}, "vibrational_entropy_J_per_K_mol_atoms": {"50 K": 2.1, "100 K": 9.0, "200 K": 21.8, "298 K": 30.7, "600 K": 47.5, "1000 K": 60.1}, "isochoric_heat_capacity_J_per_K_mol_atoms": {"50 K": 5.6, "100 K": 14.6, "200 K": 21.4, "298 K": 23.2, "600 K": 24.5, "1000 K": 24.8}, "isochoric_specific_heat_at_298_K_J_per_g_K": 0.418, "mean_on_site_force_constant_N_per_m": {"Mg": 73, "Ni": 113, "As": 170}, "rms_displacement_along_one_axis_at_298_K_Å": {"Mg": 0.093, "Ni": 0.085, "As": 0.074}, "rms_displacement_along_one_axis_at_0_K_Å": {"Mg": 0.058, "Ni": 0.045, "As": 0.039}}, "ground_state": {"method": "r²SCAN", "program": "dft", "energy_above_hull_meV_per_atom": 8, "magnetic_order": "none"}, "notes_on_the_results": {"notes": ["The zone's boundary is listed only where a wave doubles the cell. The softest mode there has 59% of its kinetic energy on Ni and 36% on As, and moves the atoms mostly across the wavevector.", "The spectrum has no gap wider than 6 cm⁻¹."]}, "run_times": {"this_property": ["r²SCAN single point (29 atoms, 6×6×6 k-mesh): 28 s on 4 vCPUs (AMD EPYC).", "r²SCAN single point, 28 runs: from 63 s (29 atoms, 6×6×6 k-mesh) to 5.6 min (58 atoms, 108 k-points) on 16 vCPUs, summing to 89 min.", "phonopy, phonon spectrum and thermal properties from given force constants (29 atoms): 3 s on 4 vCPUs (AMD EPYC).", "phonopy, phonon density of states from given force constants (29 atoms): 3 s on 4 vCPUs (AMD EPYC).", "phonopy, phonon dispersion from given force constants (29 atoms): 3 s on 4 vCPUs (AMD EPYC).", "Together these used 24 vCPU-hours."]}}